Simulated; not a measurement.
{"series": "recombinative desorption, as the crystal changes (reaction: Cl* + H* → HCl(g); face: (001)-β2(2×4); cover of the other sites: none; site: a threefold atom at the trench's edge and the dimer atom that it bears)", "what_changes": "the crystal", "about": "These values are gathered from the members' own records, and the series may have further members that aren't given here. A pair of members is compared in the methods that have both. The methods disagree on it if two put it in opposite orders, each by more than any stated margin, and it's otherwise too close to tell if one is within that margin. Signs are counted likewise. A percentage is null where the mean size is within the margin. Agreement between methods doesn't show that they're right.", "quantities": [{"quantity": "the barrier from the lowest earlier minimum on the surface to the saddle, in eV", "methods_and_checks": ["Plane-wave PAW DFT on slabs in the DFT code, with no zero-point terms. A learned potential proposed the structures, r²SCAN+rVV10 converged them, and any other method is a single point on those. This sort of step missed our check against measurements. Against 6 measured barriers to the desorption of H₂ from Si, Ge and diamond, and of HCl and HBr from Ge, with zero-point terms added and the lowest of our mechanisms for each, r²SCAN+rVV10 was off by 0.33 eV on average (15% of their mean size), and too high in 4. On the same structures the error was 0.34 eV (15%) in HSE06-D3(BJ), 0.43 eV (19%) in rev-vdW-DF2, 0.49 eV (21%) in RPBE. Of 8 differences over 0.3 eV between those cases, r²SCAN+rVV10 had the right sign in 8, and was off by 0.63 eV (39%) on average. Most of the references rest on desorption peaks with an assumed prefactor, and are uncertain by about 15%. The largest misses, on diamond, are each for one mechanism. RPBE has no dispersion term, so can put a state that dispersion binds, as it does a large adsorbed molecule, far too high. The methods' agreement is therefore also counted without it."], "members": [{"member": "GaAs, at a threefold atom at the trench's edge and the dimer atom that it bears (Ga–Cl and As–H)", "r²SCAN+rVV10": 1.27, "HSE06-D3(BJ)": 1.35, "rev-vdW-DF2": 1.12, "RPBE": 1.12, "ωB97M-V": 1.56}, {"member": "InAs, at a threefold atom at the trench's edge and the dimer atom that it bears (In–Cl and As–H)", "r²SCAN+rVV10": 1.08, "HSE06-D3(BJ)": 1.17, "rev-vdW-DF2": 0.95, "RPBE": 0.96}], "agreement": {"margin": 0.03, "all methods but RPBE": {"on_each_member's_sign": {"agree": 2, "disagree": 0}, "on_each_pair's_order": {"agree": 1, "disagree": 0}}, "all methods": {"on_each_member's_sign": {"agree": 2, "disagree": 0}, "on_each_pair's_order": {"agree": 1, "disagree": 0}}, "HSE06-D3(BJ) against r²SCAN+rVV10": {"on_each_member's_sign": {"agree": 2, "disagree": 0}, "on_each_pair's_order": {"agree": 1, "disagree": 0}, "mean_difference": 0.085, "mean_absolute_difference_as_percent_of_the_mean_size": 7.2, "mean_absolute_difference_in_changes_between_members_as_percent_of_their_mean_size": 5.3}, "rev-vdW-DF2 against r²SCAN+rVV10": {"on_each_member's_sign": {"agree": 2, "disagree": 0}, "on_each_pair's_order": {"agree": 1, "disagree": 0}, "mean_difference": -0.14, "mean_absolute_difference_as_percent_of_the_mean_size": 11.9, "mean_absolute_difference_in_changes_between_members_as_percent_of_their_mean_size": 10.5}, "RPBE against r²SCAN+rVV10": {"on_each_member's_sign": {"agree": 2, "disagree": 0}, "on_each_pair's_order": {"agree": 1, "disagree": 0}, "mean_difference": -0.135, "mean_absolute_difference_as_percent_of_the_mean_size": 11.5, "mean_absolute_difference_in_changes_between_members_as_percent_of_their_mean_size": 15.8}}}, {"quantity": "the largest rise on the whole way from the reactants to the products, any desorption included, in eV", "methods_and_checks": ["Plane-wave PAW DFT on slabs in the DFT code, with no zero-point terms. A learned potential proposed the structures, r²SCAN+rVV10 converged them, and any other method is a single point on those. This sort of step missed our check against measurements. Against 6 measured barriers to the desorption of H₂ from Si, Ge and diamond, and of HCl and HBr from Ge, with zero-point terms added and the lowest of our mechanisms for each, r²SCAN+rVV10 was off by 0.33 eV on average (15% of their mean size), and too high in 4. On the same structures the error was 0.34 eV (15%) in HSE06-D3(BJ), 0.43 eV (19%) in rev-vdW-DF2, 0.49 eV (21%) in RPBE. Of 8 differences over 0.3 eV between those cases, r²SCAN+rVV10 had the right sign in 8, and was off by 0.63 eV (39%) on average. Most of the references rest on desorption peaks with an assumed prefactor, and are uncertain by about 15%. The largest misses, on diamond, are each for one mechanism. RPBE has no dispersion term, so can put a state that dispersion binds, as it does a large adsorbed molecule, far too high. The methods' agreement is therefore also counted without it."], "members": [{"member": "GaAs, at a threefold atom at the trench's edge and the dimer atom that it bears (Ga–Cl and As–H)", "r²SCAN+rVV10": 1.43, "HSE06-D3(BJ)": 1.49, "rev-vdW-DF2": 1.18, "RPBE": 1.12, "ωB97M-V": 1.56}, {"member": "InAs, at a threefold atom at the trench's edge and the dimer atom that it bears (In–Cl and As–H)", "r²SCAN+rVV10": 1.29, "HSE06-D3(BJ)": 1.34, "rev-vdW-DF2": 1.05, "RPBE": 0.96}], "agreement": {"margin": 0.03, "all methods but RPBE": {"on_each_member's_sign": {"agree": 2, "disagree": 0}, "on_each_pair's_order": {"agree": 1, "disagree": 0}}, "all methods": {"on_each_member's_sign": {"agree": 2, "disagree": 0}, "on_each_pair's_order": {"agree": 1, "disagree": 0}}, "HSE06-D3(BJ) against r²SCAN+rVV10": {"on_each_member's_sign": {"agree": 2, "disagree": 0}, "on_each_pair's_order": {"agree": 1, "disagree": 0}, "mean_difference": 0.055, "mean_absolute_difference_as_percent_of_the_mean_size": 4.0, "mean_absolute_difference_in_changes_between_members_as_percent_of_their_mean_size": 7.1}, "rev-vdW-DF2 against r²SCAN+rVV10": {"on_each_member's_sign": {"agree": 2, "disagree": 0}, "on_each_pair's_order": {"agree": 1, "disagree": 0}, "mean_difference": -0.245, "mean_absolute_difference_as_percent_of_the_mean_size": 18.0, "mean_absolute_difference_in_changes_between_members_as_percent_of_their_mean_size": 7.1}, "RPBE against r²SCAN+rVV10": {"on_each_member's_sign": {"agree": 2, "disagree": 0}, "on_each_pair's_order": {"agree": 1, "disagree": 0}, "mean_difference": -0.32, "mean_absolute_difference_as_percent_of_the_mean_size": 23.5, "mean_absolute_difference_in_changes_between_members_as_percent_of_their_mean_size": 14.3}}}, {"quantity": "the reaction energy, in eV", "methods_and_checks": ["Plane-wave PAW DFT on slabs in the DFT code, with no zero-point terms. A learned potential proposed the structures, r²SCAN+rVV10 converged them, and any other method is a single point on those. This sort of step missed our check against measurements. Against 6 measured barriers to the desorption of H₂ from Si, Ge and diamond, and of HCl and HBr from Ge, with zero-point terms added and the lowest of our mechanisms for each, r²SCAN+rVV10 was off by 0.33 eV on average (15% of their mean size), and too high in 4. On the same structures the error was 0.34 eV (15%) in HSE06-D3(BJ), 0.43 eV (19%) in rev-vdW-DF2, 0.49 eV (21%) in RPBE. Of 8 differences over 0.3 eV between those cases, r²SCAN+rVV10 had the right sign in 8, and was off by 0.63 eV (39%) on average. Most of the references rest on desorption peaks with an assumed prefactor, and are uncertain by about 15%. The largest misses, on diamond, are each for one mechanism. RPBE has no dispersion term, so can put a state that dispersion binds, as it does a large adsorbed molecule, far too high. The methods' agreement is therefore also counted without it."], "members": [{"member": "GaAs, at a threefold atom at the trench's edge and the dimer atom that it bears (Ga–Cl and As–H)", "r²SCAN+rVV10": 1.43, "HSE06-D3(BJ)": 1.49, "rev-vdW-DF2": 1.18, "RPBE": 0.82, "ωB97M-V": 1.49}, {"member": "InAs, at a threefold atom at the trench's edge and the dimer atom that it bears (In–Cl and As–H)", "r²SCAN+rVV10": 1.29, "HSE06-D3(BJ)": 1.34, "rev-vdW-DF2": 1.05, "RPBE": 0.76}], "agreement": {"margin": 0.03, "all methods but RPBE": {"on_each_member's_sign": {"agree": 2, "disagree": 0}, "on_each_pair's_order": {"agree": 1, "disagree": 0}}, "all methods": {"on_each_member's_sign": {"agree": 2, "disagree": 0}, "on_each_pair's_order": {"agree": 1, "disagree": 0}}, "HSE06-D3(BJ) against r²SCAN+rVV10": {"on_each_member's_sign": {"agree": 2, "disagree": 0}, "on_each_pair's_order": {"agree": 1, "disagree": 0}, "mean_difference": 0.055, "mean_absolute_difference_as_percent_of_the_mean_size": 4.0, "mean_absolute_difference_in_changes_between_members_as_percent_of_their_mean_size": 7.1}, "rev-vdW-DF2 against r²SCAN+rVV10": {"on_each_member's_sign": {"agree": 2, "disagree": 0}, "on_each_pair's_order": {"agree": 1, "disagree": 0}, "mean_difference": -0.245, "mean_absolute_difference_as_percent_of_the_mean_size": 18.0, "mean_absolute_difference_in_changes_between_members_as_percent_of_their_mean_size": 7.1}, "RPBE against r²SCAN+rVV10": {"on_each_member's_sign": {"agree": 2, "disagree": 0}, "on_each_pair's_order": {"agree": 1, "disagree": 0}, "mean_difference": -0.57, "mean_absolute_difference_as_percent_of_the_mean_size": 41.9, "mean_absolute_difference_in_changes_between_members_as_percent_of_their_mean_size": 57.1}}}]}